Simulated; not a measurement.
{"material": "amorphous SiO₂/largely crystalline HfO₂ with an oxide layer of V", "family": "dipole layers between amorphous silica and largely crystalline hafnia", "design": {"dopant": "V", "codopant": null, "share": 50}, "added_cations_1e14_per_cm2": {"V": 7.26}, "method": "Learned potentials made this structure. NEP89 quenched the two films, and PET-MAD relaxed them, and then, with every mass set to 25 u, melted the middle of the stack at 5000 K, held it at 3200 K for 4.5 ps, cooled it to 1400 K in 9 ps and then to 100 K, and relaxed it. r²SCAN at 500 eV (PAW, Γ point, dipole correction) then relaxed it for up to 12 steps, towards 0.12 eV/Å. Atoms tagged 0 stayed where the potentials put them, and those tagged 2 moved as one body. The undoped stacks' and crystalline oxides' values were calculated beforehand in the DFT code, with the same PAW files. A threshold shift is the vacuum step of a blank, which is the same stack with a layer of HfO₂, less this stack's.", "check_against_measurements": "This method missed its check: for six elements, differences between mean shifts were 0.32 V off, where 0.25 was allowed and predicting no change gives 0.44. That supports a large change's direction, and not its size. The other quantities are unchecked. No measured shift was compared for V.", "limits": "There is no silicon channel, gate metal or fixed charge, and the layer was put at the interface by hand. The potentials have no explicit long-range electrostatics. PET-MAD's energies favour large dipoles more than r²SCAN's do, so it probably exaggerates differences between layers. The slab's free faces can set its gap. The melt's height is fixed by an assumed volume for each oxide, which the added thickness mostly repeats.", "note": "This is one small glass. Its step scatters from glass to glass by 0.6 to 1.2 V, depending on the layer, so only the mean of many is a prediction. A state's shares are as the DFT code divides it among the atoms, and another division would give other shares.", "zero_of_the_shifts": "The blank only adds HfO₂ to HfO₂, which should shift nothing, yet its vacuum step lies 0.26 ± 0.05 V from that of the stack with no layer, for an unknown cause. So the zero of these shifts is unsure by about that much, and those from the blank were mostly more negative than the measured ones.", "threshold_shift_of_all_cells_V": {"mean": -0.254, "standard_error": 0.067, "cells": 125, "mean_from_the_stack_with_no_layer": 0.003}, "r2SCAN": {"vacuum_step_hafnia_less_silica_eV": -0.999, "slab_gap_eV": 1.773, "highest_filled_state_shares": {"Si": 0.0, "O": 0.93, "Hf": 0.06, "V": 0.01}, "lowest_empty_state_shares": {"Si": 0.0, "O": 0.23, "Hf": 0.03, "V": 0.74}, "threshold_shift_V": -0.784, "largest_force_left_eV_per_angstrom": 0.383, "dopants": {"V": {"effective_coordination_number": 4.11, "oxygen_bond_angstrom": 1.742, "share_of_its_oxygens_on_Si": 0.19, "share_of_its_oxygens_on_Hf": 0.59}}, "Si_O_Si_bridges": 45, "oxygens_on_one_Si": 6, "O_O_bonds": 0}, "structure_from_the_learned_potentials": {"cell_angstrom": [10.5, 10.5, 30.0], "elements": "Si Si Si O O Si O Si O O O O O Si O Si O Si O O O Si O O Si O O O O O Si Si Si O Si Si O Si O O O O Si O Si O O O O O Si Si O O O Si Si O O O Si O O Si O O O O O O O O O O Hf O Hf Hf Hf O O Hf O O O O O O Hf Hf O Hf Hf O O Hf Hf O O Hf Hf Hf O O O Hf O Hf O Hf Hf O O O O O Hf O O Hf O O O O O O O O O O Hf O O O O O Hf O O Hf O O O Hf O O O V O V V O V O O O V V O O O O V O O O O O O V O O", "tags": "0111111110000101010111011111001000110011111001111100000000010000100101112111222211211221122121221212212121112212111211221111212112112221212222211111111111111111111111111111", "positions_angstrom": [[6.223, 4.49, 6.549], [6.917, 4.671, 9.451], [8.439, 2.542, 10.52], [3.667, 2.731, 12.225], [9.141, 5.935, 12.144], [2.061, 5.424, 10.27], [0.971, 5.041, 9.175], [8.867, 6.633, 10.695], [8.323, 5.528, 9.646], [4.187, 0.811, 5.898], [7.568, 8.087, 6.0], [6.368, 3.982, 8.077], [7.666, 4.291, 5.801], [5.206, 6.679, 12.542], [9.73, 7.758, 7.481], [4.319, 1.25, 12.002], [4.166, 2.169, 8.093], [7.278, 0.637, 12.314], [9.373, 4.705, 7.736], [8.393, 1.789, 11.95], [2.349, 8.048, 13.292], [2.13, 9.589, 12.788], [4.89, 8.663, 6.354], [0.241, 6.345, 16.193], [8.141, 6.3, 13.357], [5.83, 5.779, 9.837], [7.624, 7.666, 10.729], [7.064, 10.336, 10.886], [3.679, 10.112, 8.192], [10.27, 10.38, 7.209], [7.476, 0.124, 9.32], [9.988, 9.17, 8.223], [6.169, 7.696, 6.809], [6.127, 0.39, 8.374], [6.208, 7.346, 9.995], [3.382, 4.252, 11.771], [9.416, 6.224, 5.452], [9.2, 7.764, 5.946], [9.791, 3.335, 10.134], [1.822, 4.835, 11.809], [4.858, 7.535, 13.882], [10.197, 7.463, 10.36], [1.132, 8.223, 10.228], [8.571, 9.499, 8.9], [10.389, 3.931, 8.748], [5.141, 7.681, 11.219], [8.3, 1.508, 9.287], [7.104, 3.477, 10.518], [2.245, 7.045, 10.209], [7.836, 10.381, 13.633], [9.216, 4.729, 6.105], [3.746, 9.859, 6.572], [6.428, 7.874, 8.433], [5.076, 3.48, 5.944], [2.205, 9.547, 6.031], [0.645, 10.102, 5.876], [0.906, 2.618, 6.206], [0.977, 9.071, 8.843], [0.717, 1.18, 5.404], [3.458, 4.558, 10.137], [3.995, 2.358, 6.472], [5.842, 6.102, 6.511], [2.51, 2.918, 6.08], [4.596, 0.791, 8.855], [4.412, 0.964, 10.418], [0.59, 2.769, 7.826], [10.373, 3.712, 5.529], [1.386, 9.342, 11.369], [10.183, 8.895, 5.18], [6.672, 6.06, 12.777], [5.799, 1.233, 12.659], [4.286, 5.348, 12.532], [9.679, 4.718, 22.997], [10.334, 8.67, 15.144], [0.902, 10.075, 19.44], [0.888, 6.083, 21.147], [0.93, 0.583, 23.29], [6.179, 8.491, 24.387], [2.675, 3.245, 24.39], [6.179, 9.965, 22.998], [6.035, 6.18, 16.065], [9.507, 2.517, 20.575], [6.178, 1.993, 22.805], [1.234, 0.828, 21.093], [0.839, 3.912, 15.211], [4.427, 1.948, 24.762], [0.928, 1.953, 24.762], [4.44, 3.542, 21.222], [6.227, 2.348, 20.781], [9.678, 3.247, 24.39], [2.68, 9.968, 23.004], [9.643, 7.527, 20.676], [6.175, 3.243, 24.389], [8.03, 2.676, 18.984], [0.929, 7.201, 24.763], [9.682, 8.496, 24.391], [4.449, 9.974, 19.566], [2.679, 1.995, 22.804], [4.348, 0.869, 21.133], [4.428, 0.581, 23.289], [4.426, 5.83, 23.283], [7.9, 10.249, 19.381], [6.182, 7.241, 22.8], [4.38, 6.074, 21.226], [7.924, 1.948, 24.761], [9.834, 7.835, 17.176], [9.68, 4.437, 19.502], [2.709, 2.276, 20.691], [7.929, 7.198, 24.756], [0.928, 5.834, 23.287], [7.61, 4.801, 19.321], [0.924, 4.395, 24.816], [7.989, 6.171, 20.891], [5.938, 1.019, 19.241], [5.834, 3.668, 19.165], [4.427, 4.389, 24.811], [6.22, 7.522, 20.673], [6.19, 8.973, 19.2], [9.684, 1.997, 22.806], [2.679, 8.494, 24.389], [4.648, 2.202, 16.888], [1.303, 4.494, 17.845], [0.131, 6.668, 18.889], [7.842, 0.962, 21.115], [7.927, 4.391, 24.812], [9.791, 0.859, 19.417], [9.681, 9.968, 23.003], [9.447, 8.847, 18.967], [8.276, 6.252, 17.699], [6.178, 4.715, 22.997], [2.663, 7.446, 20.705], [0.812, 8.665, 20.889], [4.43, 7.196, 24.756], [2.677, 7.245, 22.803], [9.689, 7.247, 22.804], [0.688, 9.503, 17.289], [7.927, 5.83, 23.285], [7.968, 8.696, 20.95], [2.675, 4.717, 23.001], [7.928, 0.58, 23.29], [4.431, 9.638, 24.814], [7.927, 9.64, 24.815], [0.931, 9.643, 24.82], [6.668, 2.081, 17.607], [3.343, 3.576, 19.112], [4.448, 8.554, 21.014], [9.772, 0.561, 15.496], [8.7, 9.2, 14.715], [8.391, 5.522, 14.738], [3.271, 7.411, 14.658], [1.383, 5.085, 16.108], [1.24, 10.353, 13.897], [7.453, 5.515, 16.268], [3.431, 0.043, 12.614], [7.659, 0.446, 17.469], [5.873, 6.012, 19.317], [4.361, 4.733, 19.836], [0.834, 5.076, 19.409], [4.249, 10.197, 17.388], [2.805, 5.82, 15.29], [7.788, 3.629, 21.152], [8.094, 8.637, 16.164], [0.722, 10.364, 15.615], [2.793, 5.883, 19.43], [8.355, 7.898, 13.64], [2.689, 1.029, 18.935], [2.687, 8.943, 19.281], [7.25, 3.89, 16.79], [2.044, 1.017, 16.172], [3.414, 1.098, 17.246], [3.094, 8.497, 15.792], [1.024, 3.436, 20.537]]}, "structure_after_r2SCAN": {"cell_angstrom": [10.5, 10.5, 30.0], "elements": "Si Si Si O O Si O Si O O O O O Si O Si O Si O O O Si O O Si O O O O O Si Si Si O Si Si O Si O O O O Si O Si O O O O O Si Si O O O Si Si O O O Si O O Si O O O O O O O O O O Hf O Hf Hf Hf O O Hf O O O O O O Hf Hf O Hf Hf O O Hf Hf O O Hf Hf Hf O O O Hf O Hf O Hf Hf O O O O O Hf O O Hf O O O O O O O O O O Hf O O O O O Hf O O Hf O O O Hf O O O V O V V O V O O O V V O O O O V O O O O O O V O O", "tags": "0111111110000101010111011111001000110011111001111100000000010000100101112111222211211221122121221212212121112212111211221111212112112221212222211111111111111111111111111111", "positions_angstrom": [[6.223, 4.49, 6.549], [6.919, 4.691, 9.435], [8.448, 2.565, 10.507], [3.579, 2.827, 12.185], [9.047, 5.9, 12.108], [2.011, 5.49, 10.243], [0.949, 5.079, 9.135], [8.832, 6.66, 10.678], [8.31, 5.572, 9.6], [4.187, 0.811, 5.898], [7.568, 8.087, 6.0], [6.368, 3.982, 8.077], [7.666, 4.291, 5.801], [5.109, 6.766, 12.493], [9.73, 7.758, 7.481], [4.222, 1.35, 11.97], [4.166, 2.169, 8.093], [7.173, 0.76, 12.26], [9.373, 4.705, 7.736], [8.368, 1.828, 11.943], [2.185, 8.469, 13.702], [1.961, 9.849, 12.877], [4.89, 8.663, 6.354], [0.121, 6.954, 16.066], [8.046, 6.337, 13.293], [5.818, 5.772, 9.837], [7.58, 7.68, 10.724], [7.033, 10.384, 10.879], [3.679, 10.112, 8.192], [10.27, 10.38, 7.209], [7.48, 0.137, 9.311], [9.988, 9.17, 8.223], [6.169, 7.696, 6.809], [6.127, 0.39, 8.374], [6.179, 7.344, 9.971], [3.302, 4.349, 11.762], [9.416, 6.224, 5.452], [9.2, 7.764, 5.946], [9.806, 3.35, 10.141], [1.735, 4.889, 11.766], [4.772, 7.745, 13.73], [10.162, 7.514, 10.404], [1.098, 8.284, 10.274], [8.571, 9.499, 8.9], [10.389, 3.931, 8.748], [5.074, 7.713, 11.131], [8.309, 1.52, 9.284], [7.123, 3.504, 10.502], [2.203, 7.104, 10.23], [7.616, 10.544, 13.651], [9.216, 4.729, 6.105], [3.746, 9.859, 6.572], [6.428, 7.874, 8.433], [5.076, 3.48, 5.944], [2.205, 9.547, 6.031], [0.645, 10.102, 5.876], [0.906, 2.618, 6.206], [0.977, 9.071, 8.843], [0.717, 1.18, 5.404], [3.425, 4.658, 10.135], [3.995, 2.358, 6.472], [5.842, 6.102, 6.511], [2.51, 2.918, 6.08], [4.596, 0.791, 8.855], [4.348, 0.981, 10.407], [0.59, 2.769, 7.826], [10.373, 3.712, 5.529], [1.336, 9.371, 11.448], [10.183, 8.895, 5.18], [6.557, 6.106, 12.759], [5.719, 1.391, 12.584], [4.161, 5.456, 12.554], [9.466, 5.273, 22.904], [9.984, 9.336, 15.041], [0.706, 10.619, 19.341], [0.653, 6.624, 21.055], [0.717, 1.138, 23.197], [5.966, 9.047, 24.294], [2.462, 3.8, 24.296], [5.966, 10.521, 22.905], [5.895, 6.571, 15.903], [9.299, 3.04, 20.506], [5.965, 2.548, 22.711], [1.035, 1.38, 20.987], [0.599, 4.456, 15.129], [4.214, 2.504, 24.669], [0.716, 2.509, 24.669], [4.232, 4.079, 21.163], [6.044, 2.873, 20.694], [9.466, 3.802, 24.296], [2.467, 10.523, 22.91], [9.443, 8.048, 20.584], [5.963, 3.799, 24.296], [7.793, 3.136, 18.956], [0.716, 7.757, 24.67], [9.469, 9.051, 24.298], [4.265, 10.482, 19.474], [2.466, 2.551, 22.711], [4.136, 1.407, 21.018], [4.216, 1.137, 23.196], [4.213, 6.385, 23.189], [7.712, 10.762, 19.315], [5.969, 7.797, 22.707], [4.169, 6.603, 21.118], [7.712, 2.504, 24.667], [9.655, 8.348, 17.134], [9.471, 4.934, 19.428], [2.522, 2.796, 20.592], [7.717, 7.754, 24.663], [0.715, 6.39, 23.193], [7.414, 5.297, 19.222], [0.712, 4.951, 24.723], [7.788, 6.704, 20.787], [5.774, 1.51, 19.158], [5.618, 4.175, 19.11], [4.214, 4.945, 24.717], [6.023, 8.034, 20.576], [5.999, 9.476, 19.119], [9.472, 2.553, 22.712], [2.466, 9.049, 24.296], [4.509, 2.747, 16.782], [1.058, 5.029, 17.758], [-0.072, 7.194, 18.798], [7.649, 1.488, 21.042], [7.714, 4.946, 24.718], [9.591, 1.382, 19.344], [9.468, 10.523, 22.909], [9.266, 9.379, 18.876], [8.107, 6.732, 17.657], [5.965, 5.27, 22.904], [2.442, 7.989, 20.607], [0.606, 9.209, 20.788], [4.217, 7.752, 24.663], [2.464, 7.8, 22.709], [9.476, 7.803, 22.71], [0.505, 10.053, 17.148], [7.714, 6.385, 23.192], [7.775, 9.229, 20.859], [2.463, 5.273, 22.908], [7.716, 1.135, 23.196], [4.218, 10.194, 24.721], [7.714, 10.195, 24.722], [0.718, 10.199, 24.726], [6.498, 2.526, 17.524], [3.144, 4.085, 19.034], [4.241, 9.071, 20.915], [9.913, 1.537, 15.552], [8.367, 9.256, 14.575], [8.284, 5.692, 14.736], [3.35, 7.699, 14.786], [1.178, 5.598, 16.046], [1.008, 10.811, 13.751], [7.321, 5.968, 16.227], [3.333, 0.19, 12.644], [7.505, 0.902, 17.362], [5.669, 6.513, 19.232], [4.168, 5.247, 19.768], [0.652, 5.574, 19.364], [4.128, 10.747, 17.329], [2.741, 6.144, 15.38], [7.587, 4.158, 21.084], [7.805, 8.732, 16.06], [0.584, 10.991, 15.516], [2.548, 6.39, 19.375], [8.299, 7.952, 13.466], [2.47, 1.577, 18.799], [2.487, 9.477, 19.18], [7.088, 4.414, 16.887], [2.069, 1.475, 15.941], [3.284, 1.64, 17.149], [3.586, 8.668, 15.999], [0.837, 3.99, 20.454]]}, "run_times": ["melt and quench of 2 cells with the learned potential PET-MAD, 64 runs (172 atoms): 2,081 to 5,936 s each on 4 vCPUs (AMD EPYC, Intel Xeon).", "r²SCAN relaxation, 128 runs (172 atoms): 104 to 733 s each on 16 vCPUs (AMD EPYC, Intel Xeon).", "HSE06 single point, 4 runs (172 atoms): 557 to 805 s each on 16 vCPUs (AMD EPYC)."]}